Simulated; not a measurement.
{"property": "capture of carriers at a defect's level", "host": "monoclinic HfO₂", "formula": "HfO2", "space_group": "P2_1/c", "defect": "C on a site of O next to an interstitial Li", "symbol": "C_O–Li_i", "level": "(+1/0)", "lies_on": "site 1 of O's 2 kinds (4 Hf at a mean 2.20 Å in the crystal)", "method": "Every value is calculated by DFT, and not measured, in our plane-wave PAW DFT code. Each is under its method's name: the screened hybrid HSE06; DD-r²SCAN, which is r²SCAN with a share of 1/ε∞ = 0.22 of unscreened exact exchange; the middle-range hybrid HISS; or plain r²SCAN, whose gap is too narrow. The cell has 144 sites, on r²SCAN's lattice, with one mean-value k-point and smooth cutoffs centred on 510 eV (HSE06 and HISS) and 540 eV (DD-r²SCAN and r²SCAN). Each charge's start came from a search of many sites, shapes and spins in r²SCAN and HSE06, on an earlier build. HSE06 relaxed those starts. To find two states that a downhill path joins, one charge's structure is then given the other charge and relaxed. Each method relaxed both states at those spins, and followed each along the line through the minima, with closed shells kept unpolarised. Lower electronic states were searched for at both minima's structures, and not at the other points. The points take a looser SCF tolerance than the default, which moved a test's energy by under 0.2 meV. Where the carrier leaves its orbital on the defect, the difference of the two curves is extended as a straight line. Levels have Kumagai and Oba's correction (Phys. Rev. B 89, 195205), and count from that method's own band edges. The ions beyond the cell are added, as a second vibration that a point charge displaces, to the relaxation energies, Huang–Rhys factors, light, barriers and cross-sections. Cross-sections follow Alkauskas, Yan and Van de Walle (Phys. Rev. B 90, 075202), on each method's anharmonic curves. All take HSE06's electron–phonon coupling with the bands within 26 meV of the edge, uncorrected for the cell's charge, and a point charge's Sommerfeld factor at HSE06's harmonic mean mass. That analysis is by our own code. There is no spin–orbit coupling, dispersion term, vibrational entropy or narrowing of the gap by vibrations.", "lab_check": {"result": "This kind missed most of the marks that were set before it was compared with measurements. Only its levels passed. The figures are HSE06's, mostly for Si, Ge and GaN, and no gate oxide or silicon nitride was checked.", "levels": "Passed in HSE06 and DD-r²SCAN, and missed in the other two. 55 of 57 were found, and missed by 0.13 eV on average (10% of the gap), and by up to 0.67. DD-r²SCAN's missed by 0.13, HISS's by 0.18 and r²SCAN's by 0.28. Differences within a host missed by 0.14 eV, which is 90% of their mean size, though those over 0.2 eV had the right sign in 93% of pairs. The only three in oxides (Ga₂O₃ and ZnO) were all about 0.4 eV too shallow (34 to 71% of their depth). HSE06's gaps of GaN and AlN are 8% too narrow, and the other hybrids' 5 to 16% too wide. Oxides' gaps may be further off.", "relaxation_energies": "Missed. 20 were too large by 0.17 eV on average (53% of the measured mean), as an offset and not a factor, and the other hybrids' were larger still. In GaN about 0.07 eV of that comes from how the measured ones are defined. Changes within a host were good to 28%, and those over 0.1 eV had the right sign in 96% of pairs. Ten phonon energies were 37% too low, largely as they leave out the ions beyond the cell.", "light": "Missed. All 16 energies were too low, by 0.45 eV on average (17%; DD-r²SCAN's missed by 12% and HISS's by 11%) and by up to 1.3 in ZnO, though changes over 0.2 eV within a host all had the right sign. Ten widths in GaN were within 11% on average, but their order was unreliable.", "cross_sections": "Missed badly. 30 of 44 got a value. The 16 that release under three times their relaxation energy were off by a median factor of 10, and by up to 10⁵. The other 14 were off by a median factor of about 6,000, and by up to 10¹⁰ or more, nearly all too low, as were all 7 at attractive centres.", "barriers": "Missed. The cross-sections' own had a value for only 11, which missed by 0.02 eV on average, or as much as their size. Of the 16 classical barriers on the curves, 8 were under 0.1 eV, and the rest were 0.12 to 2.3 eV. So a high barrier or a small cross-section here doesn't show that the real capture is slow."}, "known_error": "A random sample, of 69 levels of 25 defects, was repeated in HSE06 in a cell about twice as large, at one k-point. In gaps over 2 eV the levels moved by 0.3% of the gap on average, the relaxation energies by 1.5% of their mean and the barriers by 5% of theirs. In narrower gaps those were 1.3%, 7% and 27%, the last mostly in a few cases. Cross-sections typically moved under twofold, but at worst by over 10⁵ (in Ge). By the later, fuller set of those repeats, about one in nine distances between the minima, and one in seven Huang–Rhys factors, moved by 10% or more. Searching 26 crossings in all coordinates changed their barriers by about 20% of their mean, and lowered 5 by over 0.1 eV. In a small cell, VASP's HSE06 repeated 172 sums of the two relaxation energies to 0.3% of their mean in the wider gaps, and to 0.5% in the narrower. In one more it ended in another electronic state, and was 55% higher. A barrier that rests on an extended curve is rough. Searching 61 defects again, with three times the random moves, found a lower state at 7 of their 183 stable charges (4%).", "definitions": "Q is the mass-weighted distance along the straight line from the higher charge's minimum (x = 0) to the lower's (x = 1). A charge's relaxation energy is its energy at the other's structure above its own minimum. Its phonon energy is from the cell's curvature along Q about that minimum, and its Huang–Rhys factor counts the phonons in its relaxation. A barrier on the curves is the least classical energy at which the two states meet, with the carrier at its band's edge. Tunnelling or a crossing off the line can make a real activation energy far lower, and a repulsive centre's field adds to it. Marcus's is (released − λ)²/4λ, for the mean relaxation energy λ, where the two are within twofold. A capture is inverted if it releases more than the final charge's relaxation energy. Light's energies are vertical ones, between the level and that band's edge. They're given where they lie in the gap and both charges keep the carrier on the defect, and don't show that it glows. A width is at half height, for a Gaussian. It takes one vibration along the line for all those in the cell, and so is narrower than they would give wherever soft and stiff ones both take part. A cross-section is for direct capture by many phonons alone, into one final structure, and is the coefficient over √(3kT/m), with the density-of-states mass. It leaves out capture through excited or hydrogen-like states, other vibrations, Auger capture and light, so a real one can be far larger. The carrier is taken to be in its band, though many oxides trap holes by themselves. A host's atom between the sites, with an empty site beside it, has sometimes just swung aside by about 1 Å, with its bonds whole. A small v is a vacancy.", "notes_with_values_in_HSE06_unless_they_name_another_method": ["In this host HSE06 traps a hole with no defect, about 0.11 eV from its band's edge. So a defect binds one only by as much as its level is deeper than that.", "Some of these results are doubtful; see the notes after them."], "band_gap_eV": {"HSE06": 5.72, "DD-r²SCAN": 6.58, "HISS": 6.58, "r²SCAN": 4.59}, "level_above_valence_band_eV": {"HSE06": 1.85, "DD-r²SCAN": 2.18, "HISS": 2.4, "r²SCAN": 1.07}, "distance_between_the_minima_u½Å": {"HSE06": 3.67, "DD-r²SCAN": 3.66, "HISS": 3.75, "r²SCAN": 3.49}, "longest_move_of_an_atom_Å": {"HSE06": 0.23, "DD-r²SCAN": 0.24, "HISS": 0.25, "r²SCAN": 0.22}, "part_of_each_relaxation_energy_from_ions_beyond_the_cell_eV": 0.28, "states": [{"charge": 1, "net_spin_μB": 0, "structure_in_HSE06": "One C lies 0.34 Å from a 4-fold site of O, with 1 Li at 2.06 Å, 4 Hf at 2.18 to 2.71 Å and 7 O at 2.51 to 2.81 Å. Those two atoms are 2.06 Å apart. Only an atom's twelve nearest neighbours are counted, and others may be as near as the last.", "relaxation_energy_eV": {"HSE06": 1.14, "DD-r²SCAN": 1.2, "HISS": 1.3, "r²SCAN": 0.97}, "phonon_energy_meV": {"HSE06": 24, "DD-r²SCAN": 24, "HISS": 25, "r²SCAN": 22}, "Huang_Rhys_factor": {"HSE06": 40.0, "DD-r²SCAN": 41.0, "HISS": 44.0, "r²SCAN": 34.0}}, {"charge": 0, "net_spin_μB": 1, "structure_in_HSE06": "One C lies on a 4-fold site of O, with 1 Li at 2.09 Å, 4 Hf at 2.17 to 2.31 Å and 5 O at 2.64 to 2.78 Å. One Li lies between the sites, with 4 O at 1.82 to 2.16 Å, 1 C at 2.09 Å and 2 Hf at 2.44 to 2.55 Å. Those two atoms are 2.09 Å apart.", "relaxation_energy_eV": {"HSE06": 1.4, "DD-r²SCAN": 1.38, "HISS": 1.44, "r²SCAN": 1.26}, "phonon_energy_meV": {"HSE06": 28, "DD-r²SCAN": 28, "HISS": 29, "r²SCAN": 28}, "Huang_Rhys_factor": {"HSE06": 43.0, "DD-r²SCAN": 42.0, "HISS": 44.0, "r²SCAN": 39.0}}], "electron_capture": {"reaction": "C_O–Li_i(+1) + e⁻ → C_O–Li_i(0)", "centre": "attractive", "energy_released_eV": {"HSE06": 3.87, "DD-r²SCAN": 4.4, "HISS": 4.18, "r²SCAN": 3.51}, "barrier_rests_on_an_extended_curve_in": "HSE06 and r²SCAN", "Marcus's_barrier_eV": {"HSE06": 1.33, "DD-r²SCAN": 1.88, "HISS": 1.44, "r²SCAN": 1.29}, "emitted_light_eV": {"HSE06": 2.48, "DD-r²SCAN": 3.02, "HISS": 2.74, "r²SCAN": 2.25}, "its_width_at_0_K_eV": {"HSE06": 0.55, "DD-r²SCAN": 0.53, "HISS": 0.54, "r²SCAN": 0.53}, "absorbed_light_that_frees_the_carrier_eV": {"HSE06": 5.02, "DD-r²SCAN": 5.6, "HISS": 5.47, "r²SCAN": 4.48}, "doubts_on_the_cross_section": "An attractive centre often captures much faster through its hydrogen-like states.", "direct_multiphonon_cross_section_at_300_K_cm²": {"HSE06": 8.4e-24, "DD-r²SCAN": "under 1e-24", "HISS": "under 1e-24", "r²SCAN": 1.8e-22}, "in_HSE06": {"coupling_eV_per_u½Å": 0.032, "coupling_taken_at": "C_O–Li_i(0)", "Sommerfeld_factor_at_300_K": 10.0, "coefficient_at_300_K_cm³_per_s": 7.8e-17, "cross_section_cm²": {"150 K": "under 1e-24", "450 K": 8.5e-22}, "its_activation_energy_near_300_K_eV": 0.28}}, "hole_capture": {"reaction": "C_O–Li_i(0) + h⁺ → C_O–Li_i(+1)", "centre": "neutral", "energy_released_eV": {"HSE06": 1.85, "DD-r²SCAN": 2.18, "HISS": 2.4, "r²SCAN": 1.07}, "barrier_on_the_curves_eV": {"r²SCAN": 0.0}, "Marcus's_barrier_eV": {"HSE06": 0.06, "DD-r²SCAN": 0.16, "HISS": 0.19, "r²SCAN": 0.0}, "emitted_light_eV": {"HSE06": 0.7, "DD-r²SCAN": 0.98, "HISS": 1.1, "r²SCAN": 0.1}, "its_width_at_0_K_eV": {"HSE06": 0.47, "DD-r²SCAN": 0.48, "HISS": 0.5}, "absorbed_light_that_frees_the_carrier_eV": {"HSE06": 3.24, "DD-r²SCAN": 3.56, "HISS": 3.84, "r²SCAN": 2.33}, "doubts_on_the_cross_section": "With the coupling at C_O–Li_i(0) instead, HSE06 gives 2e-19 cm².", "direct_multiphonon_cross_section_at_300_K_cm²": {"HSE06": 6.4e-17, "DD-r²SCAN": 3.3e-18, "HISS": 9.8e-19, "r²SCAN": 2.6e-15}, "its_range_among_the_hybrids_in_decades": 1.8, "in_HSE06": {"coupling_eV_per_u½Å": 0.0072, "coupling_taken_at": "C_O–Li_i(+1)", "Sommerfeld_factor_at_300_K": 1.0, "coefficient_at_300_K_cm³_per_s": 4.2e-10, "cross_section_cm²": {"150 K": 4.4e-17, "450 K": 1e-16}, "its_activation_energy_near_300_K_eV": 0.02}}, "agreement_between_methods": {"the_level_lies": {"in the gap's lower half": "HSE06, DD-r²SCAN, HISS and r²SCAN"}, "the_lower_barrier_on_the_curves_is": {"the hole's": "HSE06, DD-r²SCAN, HISS and r²SCAN"}, "the_electron's_capture_is": {"inverted": "HSE06, DD-r²SCAN, HISS and r²SCAN"}, "the_hole's_capture_is": {"inverted": "HSE06, DD-r²SCAN, HISS and r²SCAN"}, "range_of_λ_among_the_hybrids_as_percent_of_its_mean": 7}, "atoms_in_HSE06": {"orbital_that_takes_the_carrier": "By Löwdin's projections at x = 0.5 and one k-point, which can make like atoms differ, it has 57% on C1 (mostly p) and 8% on Hf5 (mostly d), and 2% on the half of the atoms that is furthest from the defect.", "bonds_and_near_distances_that_change_most_Å_from_+1_to_0": ["Hf5–C1 2.706 → 2.308", "Hf7–O6 2.334 → 2.176", "Hf6–O6 2.244 → 2.163", "Hf5–O9 1.982 → 2.058", "Hf8–O8 2.114 → 2.039", "Hf3–C1 2.305 → 2.236"], "columns": "atom | place at x = 0, in Å from the defect's middle | move to x = 1, in Å | moments at x = 0 and 1, in μB | Bader charges likewise", "nearest_atoms": ["C1 | -0.85 -0.53 0.24 | -0.16 0.09 -0.14 | 0.00 0.54 | -1.25 -1.68", "Li1 | 0.85 0.53 -0.24 | -0.03 -0.01 -0.03 | 0.00 0.01 | 0.86 0.86", "O1 | 1.73 -0.95 -0.91 | -0.02 0.01 0.01 | 0.00 0.00 | -1.41 -1.41", "O2 | 1.11 1.57 -1.79 | 0.01 0.01 0.00 | 0.00 0.00 | -1.41 -1.41", "O3 | 1.25 -0.01 1.73 | -0.03 -0.02 -0.02 | 0.00 0.02 | -1.38 -1.39", "O4 | 0.67 2.44 0.74 | 0.01 -0.01 -0.01 | 0.00 0.00 | -1.39 -1.39", "Hf1 | -0.59 1.09 1.67 | -0.05 -0.01 -0.07 | 0.00 0.04 | 2.62 2.61", "Hf2 | -0.09 -2.05 -1.21 | -0.01 0.01 0.04 | 0.00 0.03 | 2.69 2.68", "Hf3 | -2.71 -1.58 1.10 | 0.01 0.02 -0.06 | 0.00 0.04 | 2.70 2.67", "O5 | 0.57 -2.52 0.79 | 0.12 -0.17 -0.05 | 0.00 0.03 | -1.31 -1.35", "Hf4 | 2.97 0.55 -1.65 | -0.01 0.00 0.00 | 0.00 0.00 | 2.74 2.74", "O6 | -1.66 1.91 -0.14 | -0.03 0.21 0.00 | 0.00 0.03 | -1.39 -1.40", "O7 | -1.61 -0.53 2.79 | 0.00 0.00 -0.04 | 0.00 0.02 | -1.40 -1.40", "Hf5 | -2.37 0.62 -1.69 | 0.09 -0.06 0.13 | 0.00 0.14 | 2.75 2.69", "O8 | -3.38 -0.90 -0.82 | -0.11 -0.01 -0.02 | 0.00 0.02 | -1.36 -1.36", "Hf6 | -0.08 3.15 -1.13 | -0.01 0.01 0.00 | 0.00 0.00 | 2.77 2.77", "O9 | -4.03 1.68 -1.90 | 0.04 -0.01 0.05 | 0.00 0.01 | -1.35 -1.36", "Hf7 | -2.75 3.60 1.05 | 0.01 0.02 0.00 | 0.00 0.00 | 2.77 2.77", "Hf8 | -5.14 -2.02 -1.13 | -0.03 -0.01 0.00 | 0.00 0.00 | 2.78 2.77"]}, "curves_in_HSE06": {"columns": "x | Q in u½Å | the cell's energy in eV above its own minimum, of C_O–Li_i(+1) | of C_O–Li_i(0). Brackets mark a point that the curve leaves out, as one charge's electrons are changing their state there or before it, and a dash one that wasn't obtained.", "points": ["-1.67 | -6.11 | 2.599 | –", "-1.23 | -4.51 | 1.402 | (5.084)", "-0.81 | -2.98 | 0.605 | 3.479", "-0.40 | -1.47 | 0.145 | 2.126", "0.00 | 0.00 | 0.000 | 1.115", "0.25 | 0.92 | 0.055 | 0.641", "0.50 | 1.84 | 0.218 | 0.293", "0.75 | 2.75 | 0.487 | 0.076", "1.00 | 3.67 | 0.860 | 0.000", "1.34 | 4.93 | 1.538 | 0.160", "1.65 | 6.07 | 2.378 | 0.634", "1.94 | 7.12 | 3.434 | 1.443", "2.21 | 8.12 | 4.767 | 2.651"]}, "host_crystal": {"primitive_cell_Å": ["5.1136 0.0000 -0.0068", "0.0000 5.1816 0.0000", "-0.8647 0.0000 5.2237"], "supercell_matrix": [[-1, 2, -1], [1, 2, 1], [2, -1, -1]], "nearest_image_Å": 12.4, "means_over_directions_in_r²SCAN": {"optical_permittivity": 4.55, "static_permittivity": 17.6, "mean_longitudinal_optical_phonon_meV": 83}, "masses_of_one_band_and_valley_in_HSE06": {"electron": {"density_of_states": 1.6, "harmonic_mean": 1.3}, "hole": {"density_of_states": 3.1, "harmonic_mean": 2.7}}}, "notes_on_the_results": {"notes_with_values_in_HSE06_unless_they_name_another_method": ["This C_O–Li_i(+1) lies 0.82 eV above the lowest that was found at that charge, and so is metastable. The level between the two charges' lowest states is at 2.66 eV from the valence band's edge.", "At its own structure C_O–Li_i(+1) has a lower electronic state than the one whose values are given: by 0.03 eV in HSE06 (net spin 0 μB), 0.16 eV in DD-r²SCAN (net spin 0 μB), 0.09 eV in HISS (net spin 0 μB) and 0.10 eV in r²SCAN (net spin 0 μB).", "At the other charge's structure C_O–Li_i(+1) has a lower electronic state than the one whose values are given: by 0.33 eV in HSE06 (net spin 0 μB), 0.52 eV in DD-r²SCAN (net spin 0 μB), 0.64 eV in HISS (net spin 2 μB) and 0.46 eV in r²SCAN (net spin 2 μB)."]}, "run_times": ["HSE06 relaxation and search for lower electronic states in our DFT code, 4 runs (145 atoms): 35 to 493 s each on one H100.", "HSE06 in our DFT code: both charges' relaxations, the points of both curves, and the searches for lower electronic states (145 atoms): 708 s on one H100.", "HSE06 relaxation of the perfect supercell, and band edges in the primitive cell, in our DFT code (144 atoms): 19 s on one H200.", "HSE06 electron–phonon couplings with the band edges in our DFT code (145 atoms): 183 s on one H100.", "DD-r²SCAN in our DFT code: both charges' relaxations, the points of both curves, and the searches for lower electronic states (145 atoms): 894 s on one H100.", "DD-r²SCAN relaxation of the perfect supercell, and band edges in the primitive cell, in our DFT code (144 atoms): 17 s on one H200.", "HISS in our DFT code: both charges' relaxations, the points of both curves, and the searches for lower electronic states (145 atoms): 723 s on one H100.", "HISS relaxation of the perfect supercell, and band edges in the primitive cell, in our DFT code (144 atoms): 49 s on one H200.", "r²SCAN in our DFT code: both charges' relaxations, the points of both curves, and the searches for lower electronic states (145 atoms): 3,884 s on 32 vCPUs (Intel Xeon 6975P-C).", "r²SCAN relaxation of the perfect supercell, and band edges in the primitive cell, in our DFT code (144 atoms): 20 s on 32 vCPUs (AMD EPYC)."]}